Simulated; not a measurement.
{"formula": "NiPt6Sb", "space_group": "Fmmm", "property": "Mössbauer parameters", "of": {"nucleus": "121Sb"}, "method": {"name": "r²SCAN", "program": "dft", "known_error": "In our tests its isomer shifts missed 16 measured ones by 0.5 mm/s on average, and its quadrupole couplings missed 83 measured ones of various elements, three of them Sb's, by 10% in the median."}, "notes": ["The parameters are for atoms at rest. Velocities are for the γ ray of 37.13 keV. The coupling is eQVzz, for the ground level's tabulated quadrupole moment Q of −543 mb (Stone, IAEA, INDC(NDS)-0833, 2021).", "The hyperfine field rests on the calculated magnetic order, leaves out its orbital and dipolar parts, and isn't given as a value. At Sb in Pd₂MnSb it was 15% too large (Phys. Rev. C 13, OSTI 7362589).", "The isomer shift is against InSb, from the density at the nucleus by a straight line that is fitted to the measured shifts of 16 sites. In our tests that line put InSb itself at +0.47 mm/s, and not at zero. How well it ranks similar crystals hasn't been tested.", "Spin–orbit coupling is left out, which can move the gradients at and beside Pt and Sb. In our tests it moved some heavy elements' by next to nothing, and Bi's in Bi₂Se₃ by over half.", "The gradients are those of the magnetic state, whose order, uneven filling of the orbitals or slight distortion can give a site a gradient or an asymmetry that the structure's symmetry forbids.", "The remaining notes are on the crystal's structure and ground state.", "r²SCAN can give a metal moments that are too large, or that the real one lacks, and can choose the wrong order."], "caution": "The crystal's structure or ground state is in some doubt; see the notes after the results.", "structure": {"cell": {"a": 5.541, "b": 7.664, "c": 11.595}, "sites": [["Ni", "4a", 0, 0, 0], ["Pt", "8i", 0, 0, 0.2437], ["Pt", "16j", 0.25, 0.25, 0.122], ["Sb", "4b", 0, 0, 0.5]], "relaxed_in": "r²SCAN", "starting_structure": "a calculated one from the Alexandria database"}, "values": {"sites": {"Sb": {"isomer_shift_mm_per_s": 2.15, "quadrupole_coupling_mm_per_s": -2.67, "Vzz_1e21_V_per_m2": 6.1, "asymmetry": 0.34, "Vzz_axis": "along c (towards a neighbouring Pt)", "contact_hyperfine_field_T": null}}}, "ground_state": {"method": "r²SCAN", "program": "dft", "energy_above_hull_meV_per_atom": 81, "magnetic_order": "ferromagnetic", "kind_of_order_is_decided_in_this_method": false}, "notes_on_the_results": {"notes": ["At Sb the calculation gives a contact hyperfine field of −3.2 T, counted as positive along the crystal's net spin moment.", "By Löwdin's projections, Sb's valence shell holds 1.58 s and 3.24 p electrons, of which the p orbital along the axis of Vzz holds 1.04 electrons, and the two across it 1.10 each on average. These counts move charge from anions to cations, so they compare only between sites with like neighbours, and to about 0.03 electron. In our tests an imbalance of under 0.2 electron followed the gradient poorly. In a few test crystals an s electron was worth about −19 mm/s of shift, and a p electron +1.", "The remaining notes are on the crystal's structure and ground state.", "The magnetic order is undecided, since the lowest states are too close to rank with confidence.", "A non-collinear magnetic order, of which none was calculated, is likely to be lower."]}, "run_times": {"this_property": ["r²SCAN single point with electric field gradients, 2 runs (8 atoms, spin-polarised): 98 s (1,536 k-points) and 2.8 min (3,456 k-points) on 16 vCPUs (AMD EPYC).", "r²SCAN single point (8 atoms, 1,152 k-points, spin-polarised): 1.7 min on 16 vCPUs (AMD EPYC).", "Together these used 98 vCPU-minutes."]}}